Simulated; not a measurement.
{"formula": "YPdAl", "space_group": "P-62m", "property": "surface energy and work function", "of": {"face": "(1 1 -2 1)", "terminations": ["2 Pd, with 2 Y at 0.23 Å beneath it as cut", "Al, with Pd at 0.09 Å beneath it as cut"]}, "method": {"name": "r²SCAN on a slab", "program": "dft", "known_error": "In our r²SCAN tests, work functions were 0.2 eV too low on average and up to 0.7 (37 faces of 16 crystals), and five elements' mean surface energies within 21% of measurement; compounds' are untested."}, "notes": ["The surface stress is rough: in our test on one face of a metal, it went from 0.8 to 1.9 N/m with the mesh and the thickness.", "The cut breaks 13.5 Y–Al (3.22 to 3.28 Å), 10.5 Y–Pd (2.94 to 2.96 Å), 7.5 Pd–Al (2.64 to 2.78 Å), 6.0 Y–Y (3.69 Å) and 3.0 Al–Al (2.87 Å) bonds per nm², for the two new faces together.", "The slab's two sides differ, so its energy and stress are their means, and any pair of numbers is in the order of the terminations.", "The slab is bare and stoichiometric. A learned potential (PET-OMat) chose its cut and starting positions, from which r²SCAN relaxed it, with its middle held. A reconstruction may have been missed, and no other thickness was tried.", "The remaining notes are on the crystal's structure and ground state.", "A real form can lie above another if it is made at high pressure or temperature. DFT can also misrank two forms, as r²SCAN puts rutile above anatase, and hcp Co above bcc."], "caution": "The crystal's structure or ground state is in some doubt; see the notes after the results.", "structure": {"cell": {"a": 7.082, "c": 4.112}, "sites": [["Y", "3f", 0.4155, 0, 0], ["Pd", "1a", 0, 0, 0], ["Pd", "2d", "1/3", "2/3", 0.5], ["Al", "3g", 0.7661, 0, 0.5]], "relaxed_in": "r²SCAN", "starting_structure": "a calculated one from the Materials Project", "slab": {"atoms": 36, "thickness_A": 10.7, "surface_cell": {"a": 8.19, "b": 8.19, "gamma": 97.0}}}, "values": {"mean_surface_energy_J_per_m2": 1.3, "work_function_eV": [3.51, 4.02], "mean_tensile_surface_stress_averaged_over_directions_N_per_m": 1.0, "outer_atoms_move_out_from_slab_middle_A": [{"Pd": -0.19}, {"Al": -0.2}]}, "ground_state": {"method": "r²SCAN", "program": "dft", "energy_above_hull_meV_per_atom": 15, "magnetic_order": "none"}, "notes_on_the_results": {"notes": ["The remaining notes are on the crystal's structure and ground state.", "The crystal lies 15 meV per atom above another structure of this formula, one from the Materials Project in space group Pnma."]}, "run_times": {"this_property": ["The learned potential PET-OMat, first guess at the structure, which DFT may not use (9 atoms): 8 s on 4 vCPUs (Intel Xeon).", "The learned potential PET-OMat, screening and relaxations of candidate slabs, 3 runs (at most 112 atoms): from 21 s (1 face) to 3.1 min (11 faces) on 16 vCPUs, summing to 4.2 min.", "r²SCAN relaxation in a fixed cell, 3 runs (cell with vacuum): from 51 s (27 atoms, 54 k-points, 4 steps) to 66 s (36 atoms, 25 k-points, 5 steps) on 16 vCPUs (Intel Xeon), summing to 2.8 min.", "r²SCAN single point, 3 runs (cell with vacuum): from 14 s (27 atoms, 64 k-points) to 1.7 min (36 atoms, 49 k-points) on 16 vCPUs, summing to 3.0 min.", "r²SCAN single point, 3 runs (9 atoms): from 18 s (1,024 k-points) to 60 s (1,232 k-points) on 4 vCPUs (AMD EPYC), summing to 2.3 min.", "Together these used 2.8 vCPU-hours.", "These runs were for 3 cuts of its faces together."]}}